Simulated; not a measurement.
{"formula": "CeMgNi4", "space_group": "F-43m", "property": "relaxed structure and formation energy", "method": {"name": "r²SCAN", "program": "dft", "known_error": "On alloys and other crystals with few anions or none in our tests, it missed measured formation enthalpies by 0.05 eV per atom and volumes by 1.5% on average."}, "notes": ["A learned potential took the relaxation's first steps, and DFT finished it. No distortion of lower symmetry was looked for, except any that an order of spins or orbitals brings, so the crystal may be unstable against one.", "The hull is built from a list of measured and predicted phases of these elements, in the same method. Most of those were relaxed by a learned potential and then loosely by DFT, which in a few left the potential's cell as it was.", "In our tests the cohesive energies of 22 transition metals missed by 0.4 eV per atom on average, and a compound carries its elements' errors in proportion.", "The formation energy is relative to fcc Ce, hcp Mg and ferromagnetic fcc Ni.", "Our list of phases has no other structure of this formula, so none was compared.", "r²SCAN leaves the 4f electron of trivalent Ce at the Fermi level, which can make an insulator a metal. A partly filled 4f shell has several states in r²SCAN, and a calculation can end in one that is up to 0.1 eV per atom above the lowest."], "caution": "Some of these results are doubtful; see the notes after them.", "values": {"formation_energy_eV_per_atom": -0.333, "energy_above_hull_meV_per_atom": 0, "cohesive_energy_eV_per_atom": 4.38, "band_gap_eV": 0.0, "states_at_fermi_level_per_eV_per_atom": 0.28, "unenhanced_sommerfeld_coefficient_mJ_per_K2_per_mol_of_atoms": 0.66, "density_g_per_cm3": 7.86, "volume_Å3_per_atom": 14.06, "magnetic_order": "none", "dimensions_of_bonding": 3, "is_polar": false, "nearest_neighbours_Å": {"Ni–Ni": 2.43, "Mg–Ni": 2.88, "Ce–Ni": 2.89}, "neighbours": {"Ce": "12 Ni at 2.89 Å and 4 Mg at 3.01 Å", "Mg": "12 Ni at 2.88 Å and 4 Ce at 3.01 Å", "Ni": "6 Ni (3 at 2.43 and 3 at 2.49 Å), 3 Mg at 2.88 Å and 3 Ce at 2.89 Å [icosahedron]"}, "lowest_mixture_of_other_formulas": [{"formula": "Ce2MgNi9", "space_group": "R3m", "share_of_atoms": 0.667, "formation_energy_eV_per_atom": -0.307, "structure_is_by_analogy": true}, {"formula": "CeMg2Ni3", "space_group": "P6/mmm", "share_of_atoms": 0.333, "formation_energy_eV_per_atom": -0.263, "structure_is_by_analogy": true}], "energy_above_that_mixture_meV_per_atom": -40}, "structure": {"cell": {"a": 6.962}, "sites": [["Ce", "4a", 0, 0, 0], ["Mg", "4c", 0.25, 0.25, 0.25], ["Ni", "16e", 0.6236, 0.6236, 0.6236]], "relaxed_in": "r²SCAN", "before_relaxation": {"source": "a calculated one from the Materials Project", "space_group": "F-43m", "cell": {"a": 6.958}, "sites": [["Ce", "4a", 0, 0, 0], ["Mg", "4c", 0.25, 0.25, 0.25], ["Ni", "16e", 0.6236, 0.6236, 0.6236]]}}, "notes_on_the_results": {"notes": ["The states at the Fermi level are averaged over about 0.1 eV. Its bands overlap so little that this average may be what gives it most of them, so they and the Sommerfeld coefficient are only rough.", "The relaxed crystal is itself among the listed phases, one from the Materials Project, and the Materials Project or the COD lists a sample in its space group.", "No lower state came from starting with parallel spins. The first, coarse run had moments, which died in the relaxation.", "It has no gap, as the valence and conduction bands overlap, by at least 0.08 eV."]}, "run_times": {"relaxation_and_ground_state": ["r²SCAN single point, 5 runs (6 atoms): from 6 s (7×7×7 k-mesh, light settings) to 31 s (7×7×7 k-mesh, spin-polarised, light settings) on 4 vCPUs (AMD EPYC), summing to 81 s.", "r²SCAN relaxation, 2 runs (6 atoms, 432 k-points, spin-polarised, 4 steps): 76 to 87 s each on 4 vCPUs (AMD EPYC).", "r²SCAN single point with band energies, 4 runs (6 atoms, 8×8×8 k-mesh): from 11 s (bands at 17 k-points) to 34 s (bands at 298 k-points) on 4 vCPUs (AMD EPYC), summing to 77 s.", "Together these used 21 vCPU-minutes."]}}